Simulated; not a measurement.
{"formula": "Cr3Mn", "space_group": "P4/mmm", "property": "optical response and colour of a metal", "method": {"name": "r²SCAN", "program": "dft", "known_error": "In our tests on 21 metals, its reflectance near 633 nm missed the measured one by 4 percentage points in the median, but by 19 to 28 in copper, TiN and AuAl₂, and in an earlier test by 38 in VN."}, "notes": ["The spectrum is that of independent particles, without local fields or spin–orbit coupling. The free electrons' damping isn't calculated, but taken as 0.1 eV. The transitions between bands are smeared by 0.1 eV, and their lifetimes, which would smooth peaks and dips, are left out.", "A reflectance is a flat surface's at normal incidence, and the colour is that of its mirror reflection in daylight. They and ε are means over polarisations. The film is free-standing and has that mean ε, and the sunlight is AM1.5G. The sphere is far smaller than the wavelength, and a value for a range is a mean over photon energy. The dip is the lowest clear local minimum from 390 to 750 nm, and its place is only rough.", "These are the figures of the magnetic order that is given, and can change much with that order. The plasma energy and colour can be far off if the moments are false.", "The lowest plasmon is taken as the first energy at which ε₁ rises through zero with an ε₂ under 2, or under 5 if that zero is sharp. The strongest peak of energy loss can lie far higher. Over 8 eV ε₁ often grazes zero, so the plasmon can be many eV wide, and another zero could have counted. Its energy hasn't been tested against measurement.", "The remaining notes are on the crystal's structure and ground state.", "r²SCAN puts the magnetic metals Cr, Fe and Co too low in energy beside many of their compounds, so one that has been made can seem unstable, most of all where that element is among its competing phases.", "r²SCAN can give a metal moments that are too large, or that the real one lacks, and can choose the wrong order.", "r²SCAN's large moments on Cr made several metals' volumes over 5% too large in our tests."], "values": {"unscreened_plasma_energy_of_free_electrons_eV": 3.59, "least_unscreened_plasma_energy_over_polarisations_eV": 2.91, "polarisation_of_plasmon_and_onset": "across c", "lowest_plasmon_eV": 15.56, "interband_onset_eV": null, "reflectance_percent": {"450 nm": 46, "550 nm": 42, "633 nm": 43, "650 nm": 44}, "permittivity_at_633_nm": {"ε1": 7.3, "ε2": 15}, "dip_in_reflectance": {"wavelength_nm": 570, "reflectance_percent": 42}, "interband_ε2": {"0.5 eV": 31, "0.75 eV": 26, "1 eV": 19, "1.25 eV": 18, "1.5 eV": 22, "2 eV": 14, "3 eV": 19, "5 eV": 11}, "colour_CIELAB": {"L*": 71, "a*": 1, "b*": -3, "C*": 3}, "sunlight_absorbed_by_an_opaque_piece_percent": 51, "daylight_through_a_10_nm_film_percent": 29, "width_of_hyperbolic_range_eV": 0.0, "absorption_of_a_small_sphere_in_water_um2_per_um3": {"400 to 700 nm": 9.5, "700 to 1350 nm": 5.5}, "mean_interband_ε2_from_800_to_2500_nm": 22}, "structure": {"cell": {"a": 4.253, "c": 2.985}, "sites": [["Cr", "1a", 0, 0, 0], ["Cr", "2e", 0, 0.5, 0.5], ["Mn", "1c", 0.5, 0.5, 0]], "relaxed_in": "r²SCAN", "starting_structure": "a calculated one from the Alexandria database"}, "ground_state": {"method": "r²SCAN", "program": "dft", "energy_above_hull_meV_per_atom": 29, "magnetic_order": "ferrimagnetic"}, "notes_on_the_results": {"notes": ["The free electrons' plasma energy is 3.59 eV (3.9 across c and 2.9 along c). The plasmon is given for light polarised across c, where the crystal conducts best. That polarisation's ε₁ first rises through zero at 1.02 eV, but with an ε₂ of 20 that is too damped to count as a plasmon. The lowest zero that is sharp, or has little loss, is the plasmon at 15.56 eV.", "Up to 8 eV, the mean ε₂ of the transitions between bands has local peaks of 22 at 1.5 eV, 24 at 3.7 eV and 3.4 at 7.6 eV. For light polarised across c, the ε₂ of the transitions between bands is already over 1 at 0.3 eV, the lowest energy that is looked at, so no onset is given. A clear window, in which it stays under 1 just above the plasmon, is looked for only where the plasmon lies under 5 eV.", "At 633 nm, depending on the polarisation, it reflects 41% across c and 47% along c, a contrast of 6 points.", "The absorption of a small sphere of it in water has no strong, clear peak between 0.5 and 5 eV, but rises to 36 μm² per μm³ by 5 eV. The sphere's plasmon needs ε₁ near −3.5 and a small ε₂.", "From 0.61 eV to 1.01 eV, ε₁ is negative for one polarisation and positive for another, and that is the widest of several such stretches. But to count as hyperbolic it has to be larger in size than ε₂ in both, and no such range is 0.05 eV wide. Within that stretch it comes nearest at 0.77 eV, where ε is −7.0 + 30i across c and 5.7 + 24i along c."]}, "run_times": {"this_property": ["r²SCAN single point with independent-particle optics (4 atoms, 3,872 k-points, 1,936-point k-mesh for the optics, 69 bands, k·p interpolation between the k-points, spin-polarised): 3.6 min on 4 vCPUs (Intel Xeon)."]}}